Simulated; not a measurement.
{"formula": "YScO3", "space_group": "R-3", "property": "Seebeck coefficient against doping and temperature", "of": {"carriers": "electrons"}, "method": {"name": "Boltzmann equation at a constant relaxation time, on r²SCAN's bands with spin–orbit coupling", "program": "The DFT code and BoltzTraP2 26.3.1", "known_error": "In our only tests with gaps over 1 eV in r²SCAN, on three oxides and TiCoSb, whose gaps reach 2.2 eV, it fell short of all 14 measured coefficients, typically by a third."}, "notes": ["BoltzTraP2 interpolated the bands from 321 k-points that symmetry leaves distinct, and misses further points near the edges by about 2 meV.", "Each mass is that of one parabolic band with as many electrons and the same conductivity or Seebeck coefficient.", "The values without an axis are for grains of all orientations side by side.", "While one sign of carrier conducts, the coefficient depends on how the relaxation time changes with energy, and not on its length. The second set of values has scattering in proportion to the density of states, which in doped crystals missed measurements by more, nearly always falling short, and sometimes had the wrong sign.", "Doping only moves the Fermi level in the static crystal's bands, which is crude at 10²¹ per cm³. Phonon drag and polarons are left out, and whether the crystal can be so doped or so heated isn't calculated.", "The remaining notes are on the crystal's structure and ground state.", "The gap in r²SCAN is typically 20 to 30% too narrow, by our tests."], "caution": "Some of these results are doubtful; see the notes after them.", "values": {"net_doping_per_cm3": [1e+18, 1e+19, 1e+20, 1e+21], "seebeck_coefficient_microvolt_per_K": {"300 K": [-703, -505, -309, -132], "600 K": [-796, -598, -400, -211], "900 K": [-844, -646, -448, -253]}, "seebeck_coefficient_with_scattering_by_density_of_states_microvolt_per_K": {"300 K": [-643, -445, -251, -81], "600 K": [-740, -542, -345, -161], "900 K": [-807, -608, -411, -222]}, "seebeck_coefficient_by_axis_microvolt_per_K": {"a": {"300 K": [-707, -509, -313, -138], "600 K": [-801, -602, -405, -214], "900 K": [-846, -648, -450, -254]}, "c": {"300 K": [-693, -495, -298, -117], "600 K": [-785, -586, -389, -201], "900 K": [-838, -640, -442, -249]}}, "conductivity_over_relaxation_time_1e18_per_ohm_m_s": {"300 K": [0.016, 0.16, 1.6, 14], "600 K": [0.012, 0.12, 1.2, 12], "900 K": [0.011, 0.1, 1.0, 10]}, "conductivity_over_relaxation_time_by_axis_1e18_per_ohm_m_s": {"a": {"300 K": [0.017, 0.17, 1.7, 15], "600 K": [0.014, 0.14, 1.3, 13], "900 K": [0.012, 0.12, 1.2, 11]}, "c": {"300 K": [0.015, 0.15, 1.4, 12], "600 K": [0.01, 0.1, 1.0, 9.2], "900 K": [0.0083, 0.083, 0.83, 7.8]}}, "fermi_level_above_the_conduction_band_bottom_eV": {"300 K": [-0.15, -0.09, -0.03, 0.05], "600 K": [-0.36, -0.24, -0.12, 0.01], "900 K": [-0.59, -0.41, -0.23, -0.04]}, "conductivity_mass_in_electron_masses": {"300 K": [1.7, 1.8, 1.8, 2.0], "600 K": [2.3, 2.3, 2.3, 2.4], "900 K": [2.7, 2.7, 2.7, 2.8]}, "seebeck_mass_in_electron_masses": {"300 K": [5.1, 5.1, 5.1, 5.1], "600 K": [5.2, 5.2, 5.2, 5.3], "900 K": [5.0, 5.0, 5.0, 5.0]}, "highest_power_factor_over_relaxation_time_1e10_W_per_m_K2_s": {"300 K": 25, "600 K": 51, "900 K": 64}, "doping_at_that_power_factor_per_cm3": {"300 K": 7e+20, "600 K": 1e+21, "900 K": 1e+21}, "seebeck_coefficient_at_that_power_factor_microvolt_per_K": {"300 K": -155, "600 K": -211, "900 K": -253}, "gap_of_these_bands_eV": 5.0}, "structure": {"cell": {"a": 5.542, "c": 14.709}, "sites": [["Y", "6c", 0, 0, 0.1376], ["Sc", "6c", 0, 0, 0.3521], ["O", "18f", 0.0211, 0.3056, 0.253]], "relaxed_in": "r²SCAN", "starting_structure": "a calculated one from the Open Quantum Materials Database"}, "ground_state": {"method": "r²SCAN", "program": "dft", "energy_above_hull_meV_per_atom": 61, "magnetic_order": "none"}, "notes_on_the_results": {"notes": ["The bands have a gap of 5.00 eV, against a gap of 5.01 eV without spin–orbit coupling.", "Within 0.3 eV of their bottom, the conduction bands have minima at a point near k = (0.37, 0.24, 0.52) (6 valleys), at a point near k = (0.58, −0.29, 0.01) (6 valleys, 0.10 eV higher) and at Γ (one valley, 0.19 eV higher). Here k is in the reciprocal axes of the conventional cell. Valleys with a barrier of under 15 meV between them count as one.", "The highest power factor is sought among the dopings of 10¹⁷ to 10²¹ per cm³ that give the coefficient the carriers' own sign, and leave the Fermi level within 0.5 eV of the gap. At 600 and 900 K it is still rising at one of those limits.", "The remaining notes are on the crystal's structure and ground state.", "Another structure of this formula, one from the Materials Project in space group Pnma, lies 46 meV per atom below the crystal."]}, "run_times": {"this_property": ["r²SCAN+SOC single point with band energies, 2 runs (10 atoms, 4×4×4 k-mesh): 9 s (bands at 60 k-points) and 24 s (bands at 301 k-points) on 16 vCPUs (AMD EPYC).", "BoltzTraP2, band interpolation and Boltzmann transport (10 atoms, 12 bands, 321 irreducible k-points): 7 s on 4 vCPUs (AMD EPYC).", "BoltzTraP2, band interpolation and search for valleys (10 atoms, 12 bands, 321 irreducible k-points): 3 s on 4 vCPUs (AMD EPYC).", "Together these used 9.5 vCPU-minutes."]}}